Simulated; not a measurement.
{"formula": "Ca2Fe3O8", "space_group": "P-1", "property": "vacancy", "of": {"defect": "Ca vacancy", "charge": 0}, "method": {"name": "r²SCAN+U (U = 2.5 eV on Fe) supercell, relaxed in a fixed cell", "program": "dft", "known_error": ""}, "notes": ["It is in an antiferromagnetic supercell of 104 atoms that repeats every 10.0 Å.", "In the compound the chemical potential of Ca is at most its element's, and wherever it is lower, the vacancy costs less by as much.", "Only the neutral defect was calculated, though in a crystal with a gap a charged one may cost less.", "The remaining notes are on the crystal's structure and ground state.", "In our tests on oxides, the gap in r²SCAN with a U missed measured ones by 0.5 eV on average, and was about as often too wide as too narrow.", "r²SCAN+U can choose the wrong magnetic order, or give one to a crystal that really has none."], "structure": {"cell": {"a": 4.946, "b": 6.237, "c": 6.28, "alpha": 118.71, "beta": 107.32, "gamma": 93.69}, "sites": [["Ca", "2i", 0.1603, 0.7292, 0.4462], ["Fe", "1a", 0, 0, 0], ["Fe", "2i", 0.4898, 0.288, 0.0242], ["O", "2i", 0.0971, 0.1014, 0.7905], ["O", "2i", 0.1312, 0.6707, 0.7983], ["O", "2i", 0.3872, 0.1674, 0.2171], ["O", "2i", 0.4591, 0.6433, 0.211]], "relaxed_in": "r²SCAN+U (U = 2.5 eV on Fe)", "starting_structure": "a calculated one from the Materials Project"}, "values": {"formation_energy_with_its_atom_put_in_its_element_eV": 9.49, "element_as": "fcc Ca (space group Fm-3m)", "change_of_net_moment_muB": 0.0}, "ground_state": {"method": "r²SCAN+U", "program": "dft", "energy_above_hull_meV_per_atom": 40, "magnetic_order": "antiferromagnetic"}, "notes_on_the_results": {"notes": ["Relaxing moves the nearest atoms: 6 O by 0.04 to 0.21 Å outwards.", "The crystal's gap in r²SCAN+U is 1.00 eV, and the vacancy leaves no level deep in it, and no free electrons or holes. Its empty levels lie down to about 0.1 eV under the conduction band.", "If Ca's charge in the crystal is +2, as was assumed, its vacancy leaves two holes. A U can hold them on single atoms, so relaxations were started with them on chosen atoms, and with none chosen. In the lowest, they go partly to 1 Fe at 3.9 Å and 1 Fe at 4.1 Å from the empty site. The moment within those atoms' spheres is 2.7 μB, against 3.3 in the crystal. Every start ended in that state. No start put a lone hole on a single anion. Other placements may be lower.", "A learned potential (PET-OMat) gave DFT its first guess. It also pushed the atoms around this vacancy to look for other minima, and the lowest that it reached in that way led DFT to a higher form. Two further starting structures for DFT had a new bond between two of the vacancy's anions. Those gave no clearly lower form. Also relaxed: the same site from a pushed guess, 0.20 eV higher (its largest move is O's 1.58 Å and its shortest new contact is O–O at 1.21 Å); the same site from a starting structure with bonded anions, 0.44 eV higher (its largest move is O's 1.02 Å and its shortest new contact is O–O at 1.41 Å); the same site from a starting structure with bonded anions, 1.23 eV higher (its largest move is O's 0.88 Å and its shortest new contact is O–O at 1.43 Å)."]}, "run_times": {"this_property": ["The learned potential PET-OMat, relaxations of a supercell with a vacancy (103 atoms, 1 defect position): 2.1 min on 16 vCPUs (AMD EPYC).", "r²SCAN+U relaxation in a fixed cell, 13 runs (8 k-points, spin-polarised): from 2.7 min (103 atoms, 9 steps) to 8.2 min (103 atoms, 16 steps) on 16 vCPUs (AMD EPYC), summing to 58 min.", "r²SCAN+U single point, 3 runs (spin-polarised): from 11 s (26 atoms, 32 k-points) to 2.0 min (103 atoms, 18 k-points) on 16 vCPUs (AMD EPYC), summing to 2.5 min.", "Together these used 17 vCPU-hours.", "Its runs, timed or not, include those on the perfect crystal, but not any shared ones behind its element's energy."]}}